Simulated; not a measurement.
{"formula": "RbTl3I4", "space_group": "Cmmm", "property": "effective masses", "method": {"name": "r²SCAN+rVV10 without spin–orbit coupling or phonons, as the bare bands' conductivity masses, averaged over each edge's carriers at 300 K", "program": "The DFT code and BoltzTraP2 26.3.1", "known_error": "Without spin–orbit coupling, masses in compounds of Tl, Pb, Bi, Po or At can be far off, and in our tests on two lead chalcogenides were about four times the measured ones or more."}, "notes": ["A carrier's mass is the harmonic mean over directions.", "The distance to the next band is the least at one k-point, among the states within 0.1 eV of the edge.", "Spin–orbit coupling on its heavy atoms can change the masses markedly.", "Coordinates of k are in the reciprocal axes of the conventional cell.", "The remaining notes are on the crystal's structure and ground state.", "Without spin–orbit coupling, the gap in r²SCAN+rVV10 of a halide of Tl or Pb is typically about 10% too narrow.", "With spin–orbit coupling a gap in r²SCAN+rVV10 is usually too narrow, so it needn't be nearer the real one than the gap without."], "structure": {"cell": {"a": 9.972, "b": 14.081, "c": 4.973}, "sites": [["Rb", "2a", 0, 0, 0], ["Tl", "2b", 0.5, 0, 0], ["Tl", "4f", 0.25, 0.25, 0.5], ["I", "4h", 0.2572, 0, 0.5], ["I", "4i", 0, 0.2534, 0]], "relaxed_in": "r²SCAN+rVV10", "starting_structure": "a calculated one from the Alexandria database"}, "values": {"electron_mass_mₑ": 0.35, "electron_masses_by_direction_mₑ": {"along a": 0.26, "along c": 0.28, "along b": 0.84}, "electron_density_of_states_mass_mₑ": 0.53, "effective_density_of_conduction_states_at_300_K_per_cm3": 9.8e+18, "conduction_bottom_at": "zone-boundary point k = (0, 1, 0.5)", "distance_to_the_next_conduction_band_eV": 0.19, "hole_mass_mₑ": 0.44, "hole_masses_by_direction_mₑ": {"along c": 0.42, "along b": 0.45, "along a": 0.45}, "hole_density_of_states_mass_mₑ": 0.61, "effective_density_of_valence_states_at_300_K_per_cm3": 1.2e+19, "valence_top_at": "Γ", "distance_to_the_next_valence_band_eV": 0.69}, "ground_state": {"method": "r²SCAN+rVV10", "program": "dft", "energy_above_hull_meV_per_atom": 21, "magnetic_order": "none"}, "notes_on_the_results": {"notes": ["The valence band comes within 0.02 eV of its top at the zone-boundary point k = (0, 1, 0.5) too."]}, "run_times": {"this_property": ["r²SCAN+rVV10 single point with band energies (8 atoms, 32 k-points, bands at 33 k-points): 8 s on 4 vCPUs (AMD EPYC).", "r²SCAN+rVV10 single point with band energies, 5 runs (8 atoms, 32 k-points): from 7 s (bands at 119 k-points) to 14 s (bands at 237 k-points) on 16 vCPUs, summing to 57 s.", "BoltzTraP2, band interpolation and Boltzmann transport (8 atoms, 4 bands, 615 irreducible k-points): 11 s on 4 vCPUs (Intel Xeon).", "Together these used 16 vCPU-minutes."]}}